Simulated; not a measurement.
{"film": "amorphous In–Ga–Zn oxide (In:Ga:Zn = 2:1:2)", "defect": "one H in an oxygen vacancy", "series": "Single H atoms in oxygen vacancies in amorphous In–Ga–Zn oxide (In:Ga:Zn = 2:1:2), from site to site", "method": "Plane-wave PAW DFT in our DFT code, at the one k-point (¼, ¼, ¼) and at the film's own fixed lattice. r²SCAN found the structures, with the middle of a smooth cutoff at 330 eV in the searches and then at 540 eV. HSE06, DD-PBE0 and HISS are single points at those structures, at 510 eV. DD-PBE0 has 1/ε∞ = 0.265 of exact exchange, by the film's calculated ε∞, and HISS is a double range-separated hybrid. An even number of electrons was relaxed without spin, and then tested for a lower magnetic state in r²SCAN, but in the hybrids only at saddles with a narrow gap. \"HSE06, relaxed\" is no single point, but has each structure converged again in HSE06. At each charge DFT relaxed starting structures about the site, and for a full shell that stayed there a learned potential proposed more. The lowest form at the site was taken, which needn't be the lowest in the cell. Where hops were searched, it then settled, step by step, into any lower minimum that it reaches with its electrons kept, either over less than 0.2 eV or, if that minimum is no hop away, by a way no higher than its lowest hop. Values are for the settled form unless they say otherwise. Only forms with the H on metal were searched, and a hydroxyl beside trapped electrons may lie lower. Further electrons count as the defect's if a metal within 4.2 Å of the H has a good share of them, so their trap may be a new bond beside it. Some starts at −1 moved metals or an O by 1 to 3 Å to make room for one, and how fast such a form arises is unknown. The learned potential followed up only the first round of those starts, and only where that gave a new or lower form. A formation energy has the Fermi level at the conduction edge, counts O from ½O₂ and H from ½H₂ at rest, and has Kumagai and Oba's correction for a charge's images. A level (q/q′) is the Fermi level at which those charges tie. Levels are counted from the same method's conduction edge in the perfect cell, with its atoms at rest, so a negative one is in the gap and a positive one in the band. That edge is at Γ, from a 2×2×2 mesh. Electrons that spread over more than a quarter of the atoms are the band's, and give no value. Atoms' shares and charges, lengths and harmonic wavenumbers are r²SCAN's. A free energy adds the ideal gas and three modes for each atom that comes or goes, and no other change in the film's vibrations or edges. To see whether the glass itself had relaxed, each full shell's form was undone, with any missing O put back in the best of up to 25 holes. A form one hop away wasn't, and may include such a gain. It's the end of one of the lowest few hops, and others may end lower. In, Ga and Zn count as bonded to O within 2.65, 2.35 and 2.5 Å, and to H within 2.45, 2.2 and 2.25. A bond to O is broken or made if it passes that by 0.15 Å on both sides. Coordinates are in Å from the O, the vacant site, the H or the middle of two H.", "film's_making": "The film is modelled by 7 cubic, periodic and stoichiometric cells of 161 atoms, with no surface and no hydrogen of their own. A learned potential cooled each from a melt, at 10 K/ps from 1,900 to 700 K, at no pressure. 1 more of this film's cells was dropped for beginning to crystallise. r²SCAN relaxed the cells to zero pressure, though a cube keeps a shear stress of about 1 GPa, and aged them: it put a vacancy (neutral, and +2) or a proton at each O, or a hydride beside each metal atom, relaxed, undid that and relaxed again, and kept any form that was over 0.04 eV lower with no O–O or metal–metal bond. A wider search can still find lower ones. A sputtered or ALD film isn't made so, and its structure may differ.", "known_errors": "At 34 sites r²SCAN's search was repeated with twice the effort and another seed. Of their 60 forms, 49 kept their energy within 0.05 eV. Seven came out lower, by up to 0.4 eV (about 30% of r²SCAN's gap), and four higher, by up to 0.75. Forms in five compositions were relaxed again in cells eight times as large, in r²SCAN at the lower cutoff and with no new search. Some bare vacancies then gave their electrons to the band, and fell by 0.4 to 1.5 eV (30% of r²SCAN's gap or more), so the small cell can hold forms that a film wouldn't. They were all three neutral ones whose filled level lay within 0.3 eV of the conduction edge, three of 13 from there to 0.7, and seven of nine at +1 within 0.6, but none of 13 deeper forms. With electrons kept at the defect, 39 levels moved by 0.05 eV (root mean square; 4% of that gap), and 81 formation energies by 0.06, but 20 others, in which more than five atoms move over 0.5 Å, by 0.18 (15%). At the same structures, 16 r²SCAN levels differed in VASP by 0.04 eV, and 40 formation energies by 0.07 (root mean squares; 3 and 5% of the gap). From each method's conduction edge, 29 levels lay on average 0.57 eV higher in r²SCAN than in the RPA with G₀W₀'s edge, and 0.40 higher in HSE06 (19 and 14% of G₀W₀'s gap). DD-PBE0's and HISS's differed from the RPA's by 2 and 5% of it (root mean squares), though their gaps are 17% wider. Those tests were made before starts that rearrange the film were added at −1. With about twice the starts, that form's energy then stayed within 0.05 eV at 11 of 16 sites, fell at two, by up to 0.7 eV (about half of r²SCAN's gap), and rose at three, by up to 0.5. In cells eight times as large, 20 forms with two electrons trapped beside one H were relaxed again too. Five of the nine whose filled level lay over r²SCAN's conduction edge or within 0.3 eV of it gave them to the band, but none of 11 deeper ones. With their electrons kept, their levels moved by 0.05 eV (root mean square; 3% of r²SCAN's gap). ", "lab_check": "We found no measured thermodynamic level or formation energy of this defect in an amorphous film, so those and their trends with composition are unchecked. In crystalline ZnO, r²SCAN makes H on an O site a shallow donor, as is observed. Five of hydrogen's harmonic wavenumbers in crystalline ZnO and In₂O₃ were 5.3% from measured ones in r²SCAN (root mean square, with the stretches' anharmonicity taken out), which just misses our bar of 5%. This defect's two were 8% low and 5% high. HSE06's gap of amorphous InGaZnO₄ is 21% under measured ones, and DD-PBE0's and HISS's are 8 to 9% over.", "cell": {"atoms": "In28 Ga14 Zn28 O91", "side_Å": 12.74, "film's_density_g/cm³": 6.03}, "site": "cell 1, site 81 (InGaZn2), an O that was chosen at random, apart from its cell's others", "that_O_in_the_perfect_film": {"its_metals_(and_how_many_O_each_has)": "Ga at 1.94 Å (5 O), Zn at 1.98 Å (4 O), Zn at 1.99 Å (4 O), In at 2.22 Å (5 O)", "Bader_charge_e": -1.32, "electron's_potential_energy_over_the_mean_at_O_eV": -0.21, "atoms_within_3.5_Å_xyz": "O 0.00 0.00 0.00; Ga -1.85 0.31 0.46; Zn 0.90 1.46 -1.00; Zn 0.48 -1.44 -1.30; In 0.76 -0.48 2.03; O -1.31 -0.11 2.38; O -2.33 1.02 -1.23; O 1.38 1.62 1.97; O 1.29 -2.71 -0.04; O -1.18 -2.02 -2.04; O 2.73 -0.61 1.40; O -2.07 2.07 1.20; O 1.81 -0.61 -2.52; O -2.90 -1.25 0.50; O -0.24 1.93 -2.62; O 2.75 1.72 -0.57; Zn -1.53 0.34 -2.91; O 0.12 3.28 -0.45"}, "cell's_gap_eV": {"r²SCAN": 1.28, "HSE06": 2.4, "DD-PBE0": 3.24, "HISS": 3.3, "HSE06, relaxed": 2.45}, "calculated_static_permittivity_in_the_correction": 13.2, "charges": [{"charge": "+1", "starting_structures": "24", "hydrogen_is": "H on metal", "hydrogen": [{"nearest_O_Å": 2.777, "its_metals": "Zn at 1.67 Å (3 O), Zn at 1.71 Å (3 O)", "Bader_charge_e": -0.44}], "from_the_chosen_site_Å": 0.45, "film's_change": {"furthest_move": "O by 1.19 Å", "move_over_0.5_Å": "5 O, 1 Zn, 1 In and 1 Ga", "bonds_broken": "2 In–O, 2 Ga–O and 4 Zn–O", "bonds_made": "4 In–O, 1 Ga–O and 2 Zn–O"}, "atoms_within_3.5_Å_xyz": "H 0.00 0.00 0.00; Zn 0.62 1.38 -0.70; Zn 0.39 -1.34 -0.99; Ga -2.27 0.21 1.07; O -2.55 0.91 -0.62; O -1.32 -1.70 -1.85; O 2.28 -0.89 1.53; Zn -1.83 0.17 -2.28; O -0.58 1.76 -2.29; O -1.32 -0.26 2.63; O 0.99 -2.81 0.06; O 2.50 1.63 -0.31; O 1.27 1.40 2.34; O 1.64 -0.78 -2.41; O -0.15 3.12 -0.04; In 0.80 -0.67 3.01; Ga 2.86 0.89 1.38", "H's_wavenumbers_cm⁻¹": [1444, 1122, 652], "formation_energy_eV": {"r²SCAN": 3.22, "HSE06": 3.34, "DD-PBE0": 3.74, "HISS": 4.08, "HSE06, relaxed": 3.34}, "of_which_the_images'_correction_in_r²SCAN_eV": 0.12, "a_lower_form_one_hop_away": {"hop": "H moves among the metals", "barrier_in_r²SCAN_eV": 0.66, "formation_energy_eV": {"r²SCAN": 2.51, "HSE06": 2.64, "DD-PBE0": 3.03, "HISS": 3.33, "HSE06, relaxed": 2.66}}, "to_add_for_a_free_energy_eV": {"note": "Those two gases can't be in equilibrium together. In H₂, water sets a far lower potential for O, which wasn't calculated."}}, {"charge": "0", "starting_structures": "4, of which 3 gave electrons to the conduction band and 1 trapped their charge elsewhere in the film"}, {"charge": "−1", "starting_structures": "73, of which 48 gave electrons to the conduction band, 2 trapped their charge elsewhere in the film and 7 went to another place or bonding", "hydrogen_is": "H on metal", "hydrogen": [{"nearest_O_Å": 2.235, "its_metals": "Zn at 1.57 Å (3 O), Zn at 1.74 Å (3 O)", "Bader_charge_e": -0.45}], "trapped_electrons": {"of_the_highest_filled_level": "Ga with 3 O has 16% (and gains 0.66 e), In with 4 O has 15% (and gains 0.53 e)", "closest_of_those_metals": "Ga–In at 2.69 Å, against 3.29 in the perfect film"}, "from_the_chosen_site_Å": 0.67, "film's_change": {"furthest_move": "O by 2.48 Å", "move_over_0.5_Å": "4 O, 1 In and 1 Zn", "bonds_broken": "4 In–O, 1 Ga–O and 1 Zn–O", "bonds_made": "3 In–O, 1 Ga–O and 2 Zn–O"}, "atoms_within_3.5_Å_xyz": "H 0.00 0.00 0.00; Zn 0.52 1.29 -0.73; Zn -0.13 -1.45 -0.95; O -1.25 -1.73 0.68; In 0.11 -0.94 2.33; O 0.87 1.19 2.28; Ga -2.59 -0.17 0.91; O 2.35 1.48 -0.25; O 1.30 -1.06 -2.31; O 2.01 -1.19 1.65; O -0.76 1.60 -2.27; O -2.83 0.45 -0.86; O -0.29 3.05 -0.17; O -1.59 -1.88 -2.12; Zn -2.05 2.39 -0.90; O -2.47 1.78 1.27; Zn -1.94 0.02 -2.68; Ga 2.69 1.17 1.60; O -1.90 -0.29 2.79; In -0.72 2.88 1.83", "H's_wavenumbers_cm⁻¹": [1865, 1000, 471], "trapped_electrons'_Kohn–Sham_level_eV": {"r²SCAN": -0.67, "HSE06": -1.34, "DD-PBE0": -2.13, "HISS": -1.94, "HSE06, relaxed": -1.27}, "formation_energy_eV": {"r²SCAN": 5.79, "HSE06": 5.58, "DD-PBE0": 5.27, "HISS": 5.81, "HSE06, relaxed": 5.52}, "of_which_the_images'_correction_in_r²SCAN_eV": 0.09, "to_add_for_a_free_energy_eV": {"note": "Those two gases can't be in equilibrium together. In H₂, water sets a far lower potential for O, which wasn't calculated."}}], "level_(+1/−1)_from_the_conduction_edge_eV": {"r²SCAN": 1.29, "HSE06": 1.12, "DD-PBE0": 0.77, "HISS": 0.87, "HSE06, relaxed": 1.09}, "that_level_with_the_lower_forms_one_hop_away_eV": {"r²SCAN": 1.64, "HSE06": 1.47, "DD-PBE0": 1.12, "HISS": 1.24, "HSE06, relaxed": 1.43}, "stable_charge_at_the_conduction_edge,_before_any_hop": {"r²SCAN": "+1", "HSE06": "+1", "DD-PBE0": "+1", "HISS": "+1", "HSE06, relaxed": "+1"}, "those_methods_agree_on_it": true, "formation_energy_of_this_site's_vacancy_with_no_H,_before_any_settling_elsewhere,_by_charge_eV": {"+2": {"r²SCAN": 4.04, "HSE06": 4.35, "DD-PBE0": 5.12, "HISS": 5.54}, "0": {"r²SCAN": 4.33, "HSE06": 4.21, "DD-PBE0": 4.27, "HISS": 4.82, "HSE06, relaxed": 4.19}}, "energy_of_filling_it_from_H₂,_for_each_H,_with_electrons_at_the_conduction_edge_eV": {"from charge 0 to +1": {"r²SCAN": -1.11, "HSE06": -0.86, "DD-PBE0": -0.53, "HISS": -0.74, "HSE06, relaxed": -0.85}, "from charge +2 to +1": {"r²SCAN": -0.83, "HSE06": -1.01, "DD-PBE0": -1.38, "HISS": -1.46}}, "notes": ["At charge +1, the film doesn't go back once the defect is undone, but in r²SCAN stays 0.08 eV over where it began.", "At charge −1, a start whose charge was trapped further off, and so doesn't count as this defect's, lay 0.5 eV lower in the search.", "At charge −1, a start in which the vacancy or its H went to another place or bonding lay 0.8 eV lower in the search."], "note_on_the_runs": "A run of rough relaxations has up to four, with the time of all and the steps of the longest.", "run_times": ["rough r²SCAN relaxations of a search, in our DFT code, 25 runs (161 atoms): 59 to 696 s each on 8 vCPUs (AMD EPYC).", "relaxations with a learned potential, and not DFT, 2 runs (161 atoms): 6 to 7 s each on one shared H100.", "rough r²SCAN relaxations of a search, in our DFT code, 27 runs (161 atoms): 97 to 1,970 s each on 4 vCPUs (AMD EPYC, Intel Xeon).", "r²SCAN relaxation and single point, in our DFT code, 3 runs (161 atoms): 151 to 286 s each on 8 vCPUs (AMD EPYC, Intel Xeon).", "single points in HSE06, DD-PBE0, HISS, with the search for lower states, in our DFT code, 2 runs (161 atoms): 37 to 44 s each on one H200.", "HSE06 relaxation and single point, in our DFT code, 2 runs (161 atoms): 20 to 26 s each on one H200.", "r²SCAN force constants by finite differences, in our DFT code, 3 runs (161 atoms): 152 to 550 s each on 8 vCPUs (AMD EPYC, Intel Xeon).", "single points in HSE06, DD-PBE0, HISS, with the search for lower states, in our DFT code (161 atoms): 640 s on 16 vCPUs (AMD EPYC).", "HSE06 relaxation and single point, in our DFT code (161 atoms): 413 s on 16 vCPUs (AMD EPYC).", "the molecule O₂ in each method, in our DFT code (2 atoms): 48 s on one H200.", "the molecule H₂ in each method, in our DFT code (2 atoms): 104 s on one H200.", "rough r²SCAN relaxations of a search, in our DFT code (161 atoms): 8 s on one H200.", "r²SCAN relaxation and single point, in our DFT code (161 atoms): 17 s on one H200.", "single points in r²SCAN, HSE06, DD-PBE0, HISS, with the search for lower states, in our DFT code (161 atoms): 134 s on one H200.", "single points in HSE06, with the search for lower states, in our DFT code (161 atoms): 34 s on one H200."]}